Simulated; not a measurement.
{"formula": "CaVO3", "space_group": "P-1", "property": "phonon spectrum", "method": {"name": "harmonic phonons by finite displacements in r²SCAN+U", "program": "Our DFT code for the forces and phonopy 4.13 for the interpolation, with our own scripts for the force constants and sums", "known_error": "In our tests of r²SCAN, 11 of 136 crystals with a measured structure had an imaginary mode, and in 7 crystals whose lowest mode was at 20i to 73i cm⁻¹, VASP's lay within 9 cm⁻¹ of it."}, "notes": ["The force constants are from frozen waves at 8 distinct wavevectors, on a superlattice that is at least 10 Å across.", "The LO–TO splitting is from Born charges and ε∞ found by perturbation theory in our DFT code with PBEsol+U, on the crystal as relaxed in PBEsol+U, with a U of 2.4 eV on V, so the longitudinal modes and the highest frequency are less sure than the rest.", "The optical frequencies at Γ are without the shift of the longitudinal modes.", "The zone's boundary is listed only where a wave doubles the cell.", "The dispersion's lines are in the reciprocal axes of the conventional cell, and run from Γ up to the wave that doubles the primitive cell. A point with * is interpolated, which is least sure for the lowest branches, and can make a real mode imaginary. At ζ = 0 the longitudinal modes have their shift for that direction.", "A negative frequency is an imaginary one.", "Wavevectors q are in the reciprocal axes of the conventional cell.", "The remaining notes are on the crystal's structure and ground state.", "r²SCAN+U can choose the wrong magnetic order, or give one to a crystal that really has none.", "A U can give moments to a compound with one d electron that really has none, as it does the metal SrVO₃, and VO₂, whose ions really pair."], "caution": "Some of these results are doubtful; see the notes after them.", "structure": {"cell": {"a": 5.181, "b": 5.254, "c": 5.745, "alpha": 62.97, "beta": 65.97, "gamma": 61.8}, "sites": [["Ca", "2i", 0.1436, 0.1322, 0.0939], ["V", "2i", 0.3544, 0.3322, 0.4599], ["O", "2i", 0.0826, 0.4678, 0.2763], ["O", "2i", 0.3088, 0.9367, 0.7155], ["O", "2i", 0.4925, 0.6859, 0.274]], "relaxed_in": "r²SCAN+U (U = 1 eV on V)", "starting_structure": "a calculated one from the Alexandria database"}, "values": {"has_imaginary_modes": true, "most_imaginary_frequency_cm-1": -20, "most_imaginary_at": "q = (1/2, 1/2, 1/2)", "highest_frequency_cm-1": 806, "optical_frequencies_at_gamma_cm-1": [183, 186, 203, 210, 222, 239, 256, 257, 273, 290, 304, 323, 341, 368, 385, 387, 435, 448, 460, 479, 494, 530, 561, 578, 613, 690, 708], "highest_longitudinal_frequency_at_gamma_cm-1": 804, "frequencies_at_zone_boundary_cm-1": {"q = (1/2, 1/2, 1/2)": [-20, 119, 135, 142, 160, 190, 228, 230, 234, 238, 275, 276, 313, 322, 323, 347, 348, 360, 422, 424, 472, 480, 483, 493, 543, 612, 627, 632, 689, 768], "q = (0, 1/2, 0)": [29, 116, 141, 143, 167, 169, 190, 212, 240, 256, 265, 268, 293, 303, 312, 357, 370, 382, 420, 433, 445, 493, 496, 537, 551, 570, 641, 664, 687, 717], "q = (1/2, 0, 0)": [54, 110, 138, 151, 174, 181, 202, 210, 234, 258, 262, 270, 294, 319, 350, 356, 367, 381, 429, 432, 437, 447, 465, 510, 536, 584, 608, 653, 730, 754], "q = (0, 1/2, 1/2)": [100, 102, 134, 145, 154, 167, 198, 211, 215, 243, 264, 264, 296, 301, 326, 353, 362, 398, 420, 434, 466, 476, 493, 505, 583, 591, 617, 654, 682, 722], "q = (1/2, 0, 1/2)": [100, 115, 122, 139, 153, 183, 210, 218, 230, 258, 261, 285, 293, 305, 342, 358, 366, 369, 406, 413, 443, 450, 517, 530, 564, 579, 629, 652, 661, 772], "q = (1/2, 1/2, 0)": [100, 121, 123, 146, 157, 195, 202, 203, 226, 252, 260, 287, 312, 314, 336, 348, 353, 367, 425, 432, 460, 473, 509, 528, 563, 576, 584, 652, 695, 727], "q = (0, 0, 1/2)": [112, 113, 126, 128, 146, 204, 209, 211, 241, 275, 280, 289, 300, 319, 319, 336, 361, 382, 390, 417, 453, 483, 486, 498, 530, 585, 621, 630, 713, 753]}, "dispersion_cm-1": {"(ζ, 0, 0)": {"ζ = 0": [0, 0, 0, 183, 186, 206, 212, 222, 250, 257, 273, 290, 296, 304, 323, 343, 378, 386, 387, 447, 448, 471, 479, 494, 559, 578, 613, 665, 708, 750], "ζ = 1/4*": [56, 82, 120, 168, 174, 182, 196, 214, 243, 249, 276, 279, 293, 307, 342, 359, 369, 381, 400, 440, 449, 463, 470, 501, 548, 588, 601, 662, 718, 755], "ζ = 1/2": [54, 110, 138, 151, 174, 181, 202, 210, 234, 258, 262, 270, 294, 319, 350, 356, 367, 381, 429, 432, 437, 447, 465, 510, 536, 584, 608, 653, 730, 754]}, "(0, ζ, 0)": {"ζ = 0": [0, 0, 0, 183, 186, 204, 215, 222, 240, 257, 258, 273, 290, 304, 323, 341, 376, 387, 428, 446, 447, 479, 494, 515, 559, 578, 613, 657, 708, 708], "ζ = 1/4*": [54, 75, 130, 149, 177, 179, 192, 216, 232, 247, 260, 279, 287, 314, 322, 348, 375, 389, 423, 441, 458, 466, 489, 533, 558, 571, 626, 663, 698, 715], "ζ = 1/2": [29, 116, 141, 143, 167, 169, 190, 212, 240, 256, 265, 268, 293, 303, 312, 357, 370, 382, 420, 433, 445, 493, 496, 537, 551, 570, 641, 664, 687, 717]}, "(0, 0, ζ)": {"ζ = 0": [0, 0, 0, 183, 186, 204, 222, 233, 253, 257, 273, 275, 290, 304, 323, 367, 370, 386, 387, 436, 447, 479, 489, 494, 531, 578, 613, 627, 708, 748], "ζ = 1/4*": [66, 69, 113, 164, 175, 178, 213, 222, 247, 271, 279, 281, 297, 310, 327, 349, 367, 381, 389, 424, 453, 481, 487, 496, 531, 581, 617, 629, 710, 751], "ζ = 1/2": [112, 113, 126, 128, 146, 204, 209, 211, 241, 275, 280, 289, 300, 319, 319, 336, 361, 382, 390, 417, 453, 483, 486, 498, 530, 585, 621, 630, 713, 753]}}, "density_of_states": {"bin_width_cm-1": 50, "percent_of_modes": [0, 4, 8, 9, 11, 10, 9, 9, 8, 9, 4, 6, 5, 4, 3, 1, 0], "percent_imaginary": "<0.1"}, "mean_frequency_cm-1": null, "zero_point_energy_meV_per_atom": null, "vibrational_entropy_J_per_K_mol_atoms": null, "isochoric_heat_capacity_J_per_K_mol_atoms": null}, "ground_state": {"method": "r²SCAN+U", "program": "our DFT code", "energy_above_hull_meV_per_atom": 65, "magnetic_order": "ferromagnetic", "kind_of_order_is_decided_in_this_method": false}, "notes_on_the_results": {"notes": ["There are imaginary modes at 1 of the 8 wavevectors that were calculated. The lowest calculated mode is 20i cm⁻¹ at q = (1/2, 1/2, 1/2). It has 46% of its kinetic energy on O and 44% on Ca. O moves furthest. So the crystal would probably distort at 0 K, unless zero-point motion prevents it. Heat can make such a structure stable, which harmonic phonons can't show.", "The sums over the modes don't count as values, since they need every mode to be real. With every imaginary mode taken as a real one of the same size, the sums over the zone give a mean frequency of 363 cm⁻¹, a zero-point energy of 67.6 meV per atom, and at 298 K an entropy of 18.1 and a heat capacity of 19.0 J/(K·mol of atoms).", "The forces are those of its calculated ferromagnetic order at 0 K.", "The remaining notes are on the crystal's structure and ground state.", "The crystal lies 65 meV per atom above another structure of this formula, one from the Materials Project in space group P2_1/c.", "The magnetic order is undecided, since the lowest states are too close to rank with confidence.", "The gap depends on the order: in r²SCAN+U and on the same k-points, another state, with opposed spins and no net moment, has a gap that is 0.12 eV wider."]}, "run_times": {"this_property": ["Our DFT code, r²SCAN+U single point, 145 runs (spin-polarised): from 14 s (10 atoms, 6×6×6 k-mesh) to 76 s (20 atoms, 108 k-points) on 16 vCPUs, summing to 71 min.", "Our DFT code, PBEsol+U single point, 4 runs (10 atoms, spin-polarised): from 8 s to 12 s (both of those: 100 k-points) on 4 vCPUs (AMD EPYC), summing to 36 s.", "Our DFT code, PBEsol+U single point (10 atoms, 7×7×7 k-mesh, spin-polarised): 15 s on 16 vCPUs (AMD EPYC).", "Our DFT code, PBEsol+U search for the lowest filling of the orbitals, 2 runs (10 atoms, 3×3×3 k-mesh, spin-polarised, light settings): 5 to 21 s each on 4 vCPUs (AMD EPYC).", "Our DFT code, PBEsol+U relaxation (10 atoms, 100 k-points, spin-polarised, 9 steps): 15 s on 16 vCPUs (AMD EPYC).", "Our DFT code, PBEsol+U single point with band energies, 3 runs (10 atoms, 7×7×7 k-mesh, spin-polarised): from 15 s (bands at 30 k-points) to 16 s (bands at 45 k-points) on 16 vCPUs (AMD EPYC), summing to 47 s.", "Our DFT code, PBEsol+U DFPT permittivity and Born charges with their ground state (10 atoms, 210 k-points, further k-points of its own for the field's response, spin-polarised): 46 s on 16 vCPUs (AMD EPYC).", "phonopy, phonon spectrum and thermal properties from given force constants (10 atoms): 6 s on 4 vCPUs (AMD EPYC).", "phonopy, phonon density of states from given force constants (10 atoms): 3 s on 4 vCPUs (AMD EPYC).", "phonopy, phonon dispersion from given force constants (10 atoms): 2 s on 4 vCPUs (AMD EPYC).", "Together these used 20 vCPU-hours."]}}